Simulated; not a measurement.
{"formula": "YIrO4", "space_group": "P2_1/c", "property": "altermagnetism and spin splitting", "method": {"name": "r²SCAN", "program": "dft", "known_error": "Its classing of a given order agreed with a second analysis for all 137 antiferromagnets in our tests, so it is as sure as the calculated order and structure."}, "notes": ["The values leave out spin–orbit coupling.", "The remaining notes are on the crystal's structure and ground state.", "The ground state's two gaps alone don't show whether spin–orbit coupling has inverted the bands.", "The magnetic orders were compared without spin–orbit coupling, which is strong on Ir, and can change which is lowest.", "r²SCAN can choose the wrong magnetic order, or give one to a crystal that really has none."], "caution": "The crystal's structure or ground state is in some doubt; see the notes after the results.", "values": {"is_altermagnet": false, "largest_spin_moment_within_a_sphere_μB": 0.71, "best_other_order_less_best_altermagnet_meV_per_magnetic_atom": -67}, "structure": {"cell": {"a": 7.523, "b": 5.334, "c": 7.336, "beta": 98.94}, "sites": [["Y", "4e", 0.1524, 0.2204, 0.392], ["Ir", "4e", 0.338, 0.7292, 0.1994], ["O", "4e", 0.1121, 0.5257, 0.1763], ["O", "4e", 0.1873, 0.0123, 0.1205], ["O", "4e", 0.3327, 0.6228, 0.9445], ["O", "4e", 0.4399, 0.0976, 0.8049]], "relaxed_in": "r²SCAN", "starting_structure": "a calculated one from the Alexandria database"}, "ground_state": {"method": "r²SCAN", "program": "dft", "energy_above_hull_meV_per_atom": 11, "magnetic_order": "antiferromagnetic"}, "notes_on_the_results": {"notes": ["In the calculated order, spins are parallel out to 3.61 Å, and opposed in all of the Ir–Ir pairs at 3.67 Å and in all at 4.76 Å. The real crystal's pattern can be another.", "It isn't an altermagnet, since an inversion takes one spin's atoms to the other's, which makes the two spins' bands the same at every k-point. Of the orders that were searched, the best altermagnet lies 67 meV per Ir higher. That compares the best order of each sort on the structure and k-points of the search's rougher runs, and so leaves out what each gains by relaxing.", "The remaining notes are on the crystal's structure and ground state.", "Without a U, the gap in r²SCAN of a compound with moments on an open d shell can be several times too narrow.", "By the formula's charges, its Ir has four 5d electrons, and in an octahedron spin–orbit coupling usually leaves such an ion with no moment (J = 0). So the real crystal may well have no moments on Ir, and no order of them. In our tests K₂OsBr₆ and Ba₂YIrO₆ kept their moments even with the coupling, though both are really non-magnetic (Warzanowski et al., doi:10.1103/PhysRevB.108.125120, 2023; and Hammerath et al., arXiv:1707.06027, 2017)."]}}